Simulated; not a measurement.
{"formula": "YAg2Zn10", "space_group": "Fmmm", "property": "relaxed structure and formation energy", "method": {"name": "r²SCAN", "program": "dft", "known_error": "On alloys and other crystals with few anions or none in our tests, it missed measured formation enthalpies by 0.05 eV per atom and volumes by 1.5% on average. Its competing phases and elements may have used any of our builds. Put on one zero, their energies agreed within 0.13 meV per atom in nine of ten, but about one magnetic run in fifty ended in another state."}, "notes": ["A learned potential took the relaxation's first steps, and DFT finished it. No distortion of lower symmetry was looked for, except any that an order of spins or orbitals brings, so the crystal may be unstable against one.", "The hull is built from a list of measured and predicted phases of these elements, in the same method. Most of those were relaxed by a learned potential and then loosely by DFT, which in a few left the potential's cell as it was.", "In our tests the cohesive energies of 22 transition metals missed by 0.4 eV per atom on average, and a compound carries its elements' errors in proportion.", "The states at the Fermi level are averaged over about 0.1 eV.", "A label such as Zn1 counts that element's sites, in the structure's order.", "The formation energy is relative to hcp Y (ferromagnetic in r²SCAN, unlike the real metal; the moments lower that metal by about 40 meV per Y atom), fcc Ag and hcp Zn.", "Our list of phases has no other structure of this formula, so none was compared."], "values": {"formation_energy_eV_per_atom": -0.157, "energy_above_hull_meV_per_atom": 61, "cohesive_energy_eV_per_atom": 2.05, "band_gap_eV": 0.0, "states_at_fermi_level_per_eV_per_atom": 0.36, "unenhanced_sommerfeld_coefficient_mJ_per_K2_per_mol_of_atoms": 0.84, "density_g_per_cm3": 7.68, "volume_Å3_per_atom": 15.94, "magnetic_order": "none", "dimensions_of_bonding": 3, "is_polar": false, "nearest_neighbours_Å": {"Zn–Zn": 2.56, "Ag–Zn": 2.64, "Y–Zn": 3.14}, "neighbours": {"Y": "16 Zn (4 at 3.14, 8 at 3.26 and 4 at 3.37 Å) and 4 Ag at 3.43 Å", "Ag": "8 Zn (4 at 2.64 and 4 at 2.77 Å), 2 Ag at 2.65 Å and 2 Y at 3.43 Å [icosahedron]", "Zn1": "10 Zn (4 at 2.56, 2 at 2.65 and 4 at 2.71 Å) and 2 Y at 3.37 Å [icosahedron]", "Zn2": "8 Zn at 2.56 to 2.93 Å, 2 Ag at 2.64 Å and 2 Y at 3.26 Å [distorted icosahedron]", "Zn3": "9 Zn at 2.57 to 3.16 Å, 2 Ag at 2.77 Å and 1 Y at 3.14 Å"}, "lowest_mixture_of_other_formulas": [{"formula": "Y2Zn17", "space_group": "R-3m", "share_of_atoms": 0.731, "formation_energy_eV_per_atom": -0.283, "structure_is_from": "the Materials Project"}, {"formula": "Ag6Zn7", "space_group": "R-3m", "share_of_atoms": 0.214, "formation_energy_eV_per_atom": -0.052, "structure_is_from": "Alexandria"}, {"formula": "Ag", "share_of_atoms": 0.055}], "energy_above_that_mixture_meV_per_atom": 61}, "structure": {"cell": {"a": 5.298, "b": 12.381, "c": 12.635}, "sites": [["Y", "4a", 0, 0, 0], ["Ag", "8d", 0.25, 0, 0.25], ["Zn", "8e", 0.25, 0.25, 0], ["Zn", "16m", 0, 0.1095, 0.3949], ["Zn", "16m", 0, 0.1804, 0.1747]], "relaxed_in": "r²SCAN", "before_relaxation": {"source": "a calculated one from the Alexandria database", "space_group": "Fmmm", "cell": {"a": 5.433, "b": 12.435, "c": 12.807}, "sites": [["Y", "4a", 0, 0, 0], ["Ag", "8d", 0.25, 0, 0.25], ["Zn", "8e", 0.25, 0.25, 0], ["Zn", "16m", 0, 0.1087, 0.3958], ["Zn", "16m", 0, 0.1805, 0.1738]]}}, "notes_on_the_results": {"notes": ["No lower state came from starting with parallel spins."]}, "run_times": {"relaxation_and_ground_state": ["The learned potential PET-MAD, first guess at the structure, which DFT may not use (13 atoms): 11 s on 4 vCPUs (AMD EPYC).", "r²SCAN single point, 4 runs (13 atoms): from 17 s (160 k-points, light settings) to 32 s (160 k-points, spin-polarised, light settings) on 4 vCPUs (Intel Xeon), summing to 1.7 min.", "r²SCAN single point (13 atoms, 500 k-points): 10 s on 16 vCPUs (AMD EPYC).", "r²SCAN relaxation, 2 runs (13 atoms): 11 s (180 k-points, 7 steps) and 17 s (500 k-points, 5 steps) on 16 vCPUs (AMD EPYC).", "r²SCAN single point with band energies (13 atoms, 256 k-points, bands at 224 k-points): 13 s on 16 vCPUs (AMD EPYC).", "Together these used 21 vCPU-minutes."]}}